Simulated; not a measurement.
{"material": "amorphous SiO₂/largely crystalline HfO₂ with an oxide layer of 50% Ca and 50% Nb, at 3.6×10¹⁴ cations/cm²", "family": "thinner and thicker dipole layers between amorphous silica and largely crystalline hafnia", "design": {"dopant": "Ca", "codopant": "Nb", "share": 50, "cations": 4}, "added_cations_1e14_per_cm2": {"Ca": 1.81, "Nb": 1.81}, "method": "Learned potentials made this structure. NEP89 quenched the two films, and PET-MAD relaxed them, and then, with every mass set to 25 u, melted the middle of the stack at 5000 K, held it at 3200 K for 4.5 ps, cooled it to 1400 K in 9 ps and then to 100 K, and relaxed it. r²SCAN at 500 eV (PAW, Γ point, dipole correction) then relaxed it for up to 12 steps, towards 0.12 eV/Å. Atoms tagged 0 stayed where the potentials put them, and those tagged 2 moved as one body. The undoped stacks' and crystalline oxides' values were calculated beforehand in the DFT code, with the same PAW files. A threshold shift is the vacuum step of a blank, which is the same stack with a layer of HfO₂, less this stack's. The blank's layer has as many cations as this one. What HSE06 adds to the blank is taken from a blank with eight. No cell was tested for whether bonds still join the silica to the hafnia.", "check_against_measurements": "At this dose the method failed its check. With La, Al and Y, mean shifts from the blank were 0.165 V off, where predicting no shift gives 0.166, though the three came out in the measured order. From the stack with no layer, which wasn't the check's zero, they were 0.05 V off. The measured values were interpolated or scaled from other doses, and the other elements and quantities are unchecked at this one. No measured shift was compared for Ca. No measured shift was compared for Nb.", "limits": "There is no silicon channel, gate metal or fixed charge, and the layer was put at the interface by hand. The potentials have no explicit long-range electrostatics. PET-MAD's energies favour large dipoles more than r²SCAN's do, so it probably exaggerates differences between layers. The slab's free faces can set its gap. The melt's height is fixed by an assumed volume for each oxide, which the added thickness mostly repeats.", "note": "This is one small glass. Its step scatters from glass to glass by 0.6 to 1.2 V, depending on the layer, so only the mean of many is a prediction. A state's shares are as the DFT code divides it among the atoms, and another division would give other shares.", "zero_of_the_shifts": "The blank only adds HfO₂ to HfO₂, which should shift nothing, yet its vacuum step lies 0.21 ± 0.05 V from that of the stack with no layer, for an unknown cause. So the zero of these shifts is unsure by about that much, and those from the blank were mostly more negative than the measured ones.", "threshold_shift_of_all_cells_V": {"mean": -0.224, "standard_error": 0.067, "cells": 128, "mean_from_the_stack_with_no_layer": -0.011}, "r2SCAN": {"vacuum_step_hafnia_less_silica_eV": -0.69, "slab_gap_eV": 3.145, "highest_filled_state_shares": {"O": 0.95, "Si": 0.0, "Hf": 0.05, "Ca": 0.0, "Nb": 0.0}, "lowest_empty_state_shares": {"O": 0.31, "Si": 0.0, "Hf": 0.06, "Ca": 0.0, "Nb": 0.63}, "threshold_shift_V": -0.581, "largest_force_left_eV_per_angstrom": 0.104, "dopants": {"Ca": {"effective_coordination_number": 5.14, "oxygen_bond_angstrom": 2.288, "share_of_its_oxygens_on_Si": 0.18, "share_of_its_oxygens_on_Hf": 1.0}, "Nb": {"effective_coordination_number": 5.0, "oxygen_bond_angstrom": 1.932, "share_of_its_oxygens_on_Si": 0.27, "share_of_its_oxygens_on_Hf": 0.82}}, "Si_O_Si_bridges": 41, "oxygens_on_one_Si": 14, "O_O_bonds": 0}, "structure_from_the_learned_potentials": {"cell_angstrom": [10.5, 10.5, 28.0], "elements": "O O Si Si O O O O O Si O O O Si Si Si O O Si O Si O O Si O Si O Si O O O O O O O Si Si O Si O Si Si Si O O O Si Si O Si O O O O Si O O Si O O O O O O Si O O O O O Si O Hf O O O O Hf Hf Hf O O O O O Hf O Hf O Hf O O O O Hf Hf O O Hf O O O Hf Hf Hf O O O O Hf O O Hf O O Hf Hf O O O O O O O O Hf O Hf O O O O Hf O O O Hf Hf O Hf O O Hf O O O O O Ca O Nb Ca O Nb O", "tags": "01011100010100111110101100111011011000000010000101000001101110110101001122121222111121212111222212121112122211222112112212211112111212212221121211111111111", "positions_angstrom": [[4.548, 9.423, 6.361], [9.828, 3.444, 9.448], [1.286, 8.733, 8.97], [0.204, 2.123, 9.873], [6.837, 8.867, 16.807], [3.811, 2.43, 11.07], [8.358, 1.677, 8.531], [8.595, 7.397, 7.824], [8.01, 4.345, 7.636], [4.327, 5.358, 10.03], [7.079, 8.586, 5.871], [9.832, 0.925, 10.494], [4.397, 6.359, 8.748], [4.321, 5.8, 7.251], [7.866, 7.116, 14.015], [2.39, 0.12, 17.833], [9.073, 8.793, 10.115], [8.197, 4.162, 11.922], [9.028, 5.512, 11.562], [0.946, 1.65, 8.513], [9.362, 7.407, 9.262], [2.76, 8.645, 8.282], [5.939, 1.44, 9.776], [2.551, 3.467, 11.231], [8.089, 6.135, 5.645], [7.242, 4.876, 6.292], [2.338, 6.891, 12.073], [4.694, 2.496, 9.686], [9.444, 0.223, 18.775], [6.336, 0.711, 5.389], [7.538, 8.669, 13.743], [6.365, 6.733, 14.555], [6.229, 2.314, 7.429], [4.727, 6.165, 11.389], [2.328, 4.247, 12.626], [0.662, 1.818, 6.902], [0.393, 9.435, 6.295], [3.767, 2.085, 8.363], [6.037, 2.273, 5.831], [2.039, 2.406, 6.326], [8.977, 3.139, 8.1], [6.831, 1.205, 8.429], [10.027, 9.876, 10.897], [0.237, 0.528, 5.996], [6.647, 10.227, 7.808], [4.456, 2.57, 5.69], [3.451, 2.866, 6.946], [3.892, 6.965, 12.576], [1.895, 8.942, 5.854], [1.455, 5.644, 12.645], [9.952, 2.892, 6.817], [6.951, 3.549, 5.319], [3.434, 4.455, 7.228], [9.718, 8.455, 5.702], [8.378, 7.651, 6.237], [5.257, 4.045, 9.677], [1.242, 2.592, 10.984], [3.227, 8.516, 6.708], [9.554, 9.922, 12.466], [0.126, 5.383, 11.757], [4.41, 8.66, 16.242], [3.613, 6.975, 6.381], [1.754, 9.299, 17.142], [2.837, 4.68, 10.166], [6.135, 9.835, 6.311], [8.765, 6.148, 10.1], [0.512, 7.299, 9.147], [8.462, 6.561, 12.66], [0.296, 9.447, 7.908], [5.799, 5.492, 6.685], [7.901, 3.538, 13.417], [1.074, 9.491, 10.416], [1.609, 0.086, 21.151], [5.444, 8.84, 20.672], [9.342, 7.067, 18.931], [0.241, 0.09, 22.624], [1.41, 7.045, 19.067], [9.446, 1.836, 22.251], [1.609, 7.086, 21.15], [9.446, 8.835, 22.254], [0.949, 4.148, 16.622], [4.125, 1.687, 16.799], [9.278, 3.623, 18.975], [4.118, 3.535, 18.576], [5.489, 7.089, 22.63], [5.069, 5.055, 15.132], [8.301, 0.086, 22.679], [2.878, 3.36, 16.898], [2.721, 1.836, 20.867], [10.287, 5.306, 15.455], [4.126, 7.179, 18.536], [9.267, 8.896, 17.148], [0.242, 7.089, 22.624], [8.301, 3.587, 22.678], [4.194, 8.835, 22.255], [6.858, 7.086, 21.156], [3.805, 3.514, 15.079], [0.194, 5.342, 20.666], [8.115, 0.132, 17.329], [7.969, 1.837, 20.868], [6.17, 0.069, 14.173], [6.635, 3.501, 19.025], [5.523, 8.711, 14.615], [1.609, 3.586, 21.15], [5.081, 5.41, 18.491], [8.3, 7.086, 22.681], [5.49, 0.088, 22.628], [7.97, 5.337, 20.867], [8.815, 6.875, 15.271], [5.24, 1.767, 18.451], [7.972, 8.836, 20.868], [5.49, 3.588, 22.63], [4.193, 5.336, 22.256], [6.715, 1.941, 16.972], [1.369, 3.645, 19.04], [4.194, 1.835, 22.257], [8.174, 7.222, 17.326], [3.796, 5.329, 16.801], [0.195, 8.841, 20.667], [5.443, 5.341, 20.672], [6.345, 4.91, 16.878], [0.241, 3.588, 22.622], [3.049, 3.587, 22.678], [6.628, 7.047, 18.763], [1.716, 1.538, 17.264], [0.082, 1.978, 18.58], [3.905, 10.425, 18.478], [6.858, 0.085, 21.156], [6.559, 0.065, 18.844], [0.4, 6.676, 16.867], [9.035, 4.049, 14.446], [3.049, 0.086, 22.678], [0.166, 5.391, 18.536], [0.194, 1.841, 20.665], [2.722, 8.837, 20.864], [1.371, 0.092, 19.132], [9.445, 5.336, 22.252], [6.858, 3.587, 21.156], [5.443, 1.842, 20.672], [5.276, 8.759, 18.238], [8.882, 5.169, 17.151], [3.048, 7.086, 22.677], [0.207, 8.688, 18.547], [2.721, 5.337, 20.866], [6.418, 3.847, 14.065], [4.488, 8.425, 12.931], [9.13, 2.086, 17.077], [1.055, 5.989, 14.15], [2.602, 7.265, 16.655], [7.936, 1.912, 13.187], [7.919, 3.529, 17.602], [5.353, 1.924, 14.961], [8.792, 0.216, 15.289], [8.149, 0.083, 13.66], [3.912, 6.224, 14.028]]}, "structure_after_r2SCAN": {"cell_angstrom": [10.5, 10.5, 28.0], "elements": "O O Si Si O O O O O Si O O O Si Si Si O O Si O Si O O Si O Si O Si O O O O O O O Si Si O Si O Si Si Si O O O Si Si O Si O O O O Si O O Si O O O O O O Si O O O O O Si O Hf O O O O Hf Hf Hf O O O O O Hf O Hf O Hf O O O O Hf Hf O O Hf O O O Hf Hf Hf O O O O Hf O O Hf O O Hf Hf O O O O O O O O Hf O Hf O O O O Hf O O O Hf Hf O Hf O O Hf O O O O O Ca O Nb Ca O Nb O", "tags": "01011100010100111110101100111011011000000010000101000001101110110101001122121222111121212111222212121112122211222112112212211112111212212221121211111111111", "positions_angstrom": [[4.548, 9.423, 6.361], [9.841, 3.438, 9.44], [1.286, 8.733, 8.97], [0.218, 2.122, 9.881], [7.266, 8.634, 16.832], [3.841, 2.409, 11.054], [8.358, 1.677, 8.531], [8.595, 7.397, 7.824], [8.01, 4.345, 7.636], [4.41, 5.335, 10.018], [7.079, 8.586, 5.871], [9.86, 0.909, 10.501], [4.397, 6.359, 8.748], [4.321, 5.8, 7.251], [8.177, 6.934, 14.09], [2.866, -0.122, 17.828], [9.105, 8.786, 10.112], [8.586, 4.004, 11.92], [9.242, 5.445, 11.536], [0.946, 1.65, 8.513], [9.37, 7.39, 9.266], [2.76, 8.645, 8.282], [5.943, 1.416, 9.771], [2.6, 3.457, 11.234], [8.089, 6.135, 5.645], [7.242, 4.876, 6.292], [2.637, 6.878, 12.115], [4.71, 2.478, 9.673], [9.945, -0.044, 18.784], [6.336, 0.711, 5.389], [7.918, 8.507, 13.902], [6.678, 6.588, 14.655], [6.229, 2.314, 7.429], [4.943, 6.078, 11.359], [2.412, 4.217, 12.64], [0.662, 1.818, 6.902], [0.393, 9.435, 6.295], [3.767, 2.085, 8.363], [6.037, 2.273, 5.831], [2.039, 2.406, 6.326], [8.977, 3.139, 8.1], [6.831, 1.205, 8.429], [10.094, 9.854, 10.875], [0.237, 0.528, 5.996], [6.647, 10.227, 7.808], [4.456, 2.57, 5.69], [3.451, 2.866, 6.946], [4.193, 6.839, 12.627], [1.895, 8.942, 5.854], [1.656, 5.684, 12.624], [9.952, 2.892, 6.817], [6.951, 3.549, 5.319], [3.434, 4.455, 7.228], [9.718, 8.455, 5.702], [8.378, 7.651, 6.237], [5.3, 4.012, 9.618], [1.27, 2.613, 10.969], [3.227, 8.516, 6.708], [9.776, 9.822, 12.46], [0.351, 5.512, 11.674], [4.806, 8.44, 16.34], [3.613, 6.975, 6.381], [2.199, 9.064, 17.158], [2.911, 4.684, 10.191], [6.135, 9.835, 6.311], [8.84, 6.104, 10.108], [0.512, 7.299, 9.147], [8.606, 6.403, 12.67], [0.296, 9.447, 7.908], [5.799, 5.492, 6.685], [8.293, 3.406, 13.428], [1.133, 9.496, 10.398], [2.133, -0.168, 21.151], [5.968, 8.586, 20.672], [9.82, 6.819, 18.955], [0.765, -0.164, 22.624], [1.908, 6.784, 19.048], [9.97, 1.581, 22.251], [2.132, 6.832, 21.15], [9.97, 8.58, 22.254], [1.445, 3.996, 16.604], [4.616, 1.501, 16.817], [9.785, 3.375, 18.989], [4.622, 3.303, 18.616], [6.013, 6.835, 22.63], [5.438, 4.883, 15.152], [8.825, -0.169, 22.68], [3.34, 3.144, 16.961], [3.245, 1.582, 20.867], [10.708, 5.111, 15.466], [4.622, 6.938, 18.607], [9.707, 8.655, 17.158], [0.766, 6.834, 22.624], [8.825, 3.332, 22.678], [4.718, 8.58, 22.255], [7.382, 6.832, 21.156], [4.212, 3.321, 15.102], [0.718, 5.088, 20.667], [8.581, -0.116, 17.363], [8.493, 1.582, 20.868], [6.506, -0.092, 14.223], [7.149, 3.249, 19.033], [5.894, 8.553, 14.722], [2.133, 3.332, 21.15], [5.583, 5.171, 18.517], [8.824, 6.831, 22.681], [6.014, -0.166, 22.629], [8.494, 5.083, 20.867], [9.161, 6.607, 15.292], [5.731, 1.538, 18.462], [8.496, 8.581, 20.868], [6.014, 3.334, 22.63], [4.717, 5.081, 22.256], [7.206, 1.706, 16.984], [1.888, 3.386, 19.005], [4.718, 1.58, 22.257], [8.637, 6.974, 17.352], [4.255, 5.116, 16.858], [0.718, 8.586, 20.668], [5.967, 5.086, 20.673], [6.807, 4.659, 16.885], [0.765, 3.333, 22.622], [3.572, 3.333, 22.678], [7.122, 6.793, 18.785], [2.197, 1.293, 17.251], [0.579, 1.714, 18.592], [4.382, 10.205, 18.478], [7.382, -0.169, 21.157], [7.052, -0.168, 18.869], [0.788, 6.496, 16.885], [9.461, 3.87, 14.438], [3.573, -0.169, 22.679], [0.649, 5.149, 18.542], [0.718, 1.587, 20.665], [3.246, 8.582, 20.864], [1.872, -0.134, 19.138], [9.969, 5.082, 22.252], [7.381, 3.332, 21.156], [5.966, 1.587, 20.672], [5.742, 8.522, 18.295], [9.36, 4.925, 17.168], [3.572, 6.832, 22.677], [0.661, 8.436, 18.544], [3.245, 5.082, 20.866], [6.823, 3.764, 14.062], [4.843, 8.254, 13.048], [9.63, 1.839, 17.103], [1.255, 6.032, 14.122], [3.032, 7.022, 16.751], [8.253, 1.777, 13.264], [8.417, 3.281, 17.617], [5.829, 1.808, 14.988], [9.184, 0.035, 15.319], [8.448, -0.067, 13.728], [4.23, 5.974, 14.003]]}, "run_times": ["melt and quench of 2 cells with the learned potential PET-MAD, 64 runs (155 atoms): 2,238 to 5,243 s each on 4 vCPUs (AMD EPYC, Intel Xeon).", "r²SCAN relaxation, 128 runs (155 atoms): 98 to 640 s each on 16 vCPUs (AMD EPYC, Intel Xeon).", "HSE06 single point, 4 runs (155 atoms): 400 to 647 s each on 16 vCPUs (AMD EPYC)."]}